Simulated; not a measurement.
{"formula": "MgGeN2", "space_group": "I-42d", "property": "point defect", "of": {"defect": "Al on Ge's site"}, "method": {"name": "r²SCAN supercell at one k-point, searched from several starting structures in PBEsol, relaxed in VASP, given its energies by single points in our DFT code, corrected for its size, and set against HSE06's band edges", "program": "VASP 6.6.1 for the supercells' structures, with our DFT code for their energies, our DFT code for the band edges and the permittivity, our DFT code for the search for higher spins, and pydefect 0.10.1 for the correction", "known_error": "Twenty-four acceptors' levels were 0.26 eV from measured ones on average, and mostly too deep, and localised holes were up to 0.8 eV too deep; formation energies were 0.5 eV off for Schottky and Frenkel pairs, nearly all in halides, and a like calculation of neutral oxygen vacancies was 0.8 eV off. All those tests but the oxygen vacancies' had VASP's energies for the supercells, and not our DFT code's. For those energies the cells weren't relaxed again in our DFT code, which would usually change the energies only slightly. A capture's relaxation and emission peak are more sensitive to that."}, "notes": ["Charges from +3 to −1 were calculated, in a supercell of 80 atoms whose images lie 9.8 Å apart. There, at one mean-value k-point, away from Γ, VASP relaxed 15 defect structures with PBEsol, and then, with r²SCAN, the best at each charge that the defect held. A relaxation stops, often at its first step in the second functional, once it is predicted to gain under 4 meV more in the first or 8 meV in the second, and that gain is counted. One that runs out of steps may have up to 50 meV left. The size correction (after Kumagai and Oba) uses a static permittivity of 8.3 to 9.7 by axis.", "The remaining notes are on the crystal's structure and ground state.", "The gap in r²SCAN is typically 20 to 30% too narrow, by our tests."], "caution": "Some of these results are doubtful; see the notes after them.", "structure": {"cell": {"a": 4.681, "c": 8.559}, "sites": [["Mg", "4a", 0, 0, 0], ["Ge", "4b", 0, 0, 0.5], ["N", "8d", 0.2889, 0.25, 0.125]], "relaxed_in": "r²SCAN", "starting_structure": "a calculated one from the Alexandria database"}, "values": {"host_band_gap_eV": 3.96, "stable_charges": [0, -1], "further_charges_may_be_stable": true, "transition_levels": [{"charges": "0/-1", "above_valence_band_eV": 0.84, "below_conduction_band_eV": 3.12, "kind": "hole localised at the defect"}], "formation_energy_with_fermi_level_at_valence_band_top_eV": {"+2": 2.36, "0": 2.07, "-1": 2.91}, "formation_energy_with_fermi_level_in_mid_gap_eV": 0.93, "growth_for_these_energies": {"chemical_potentials_from_elements_at_0_K_eV": {"Al": -2.29, "Ge": 0.0}, "in_equilibrium_with": ["elemental Ge", "solid Mg₃N₂ from the Materials Project", "solid AlN from the Materials Project"]}, "unpaired_electrons": {"0": 1, "-1": 0}, "capture_of_a_carrier": {"charge_before": 0, "captures": "electron", "zero_phonon_line_eV": 3.12, "relaxation_energy_eV": 0.59, "mean_phonon_energy_meV": 68, "huang_rhys_factor": 8.8, "classical_barrier_to_nonradiative_capture_eV": 2.68, "emission_peak_if_radiative_eV": 2.53, "emission_width_at_300_K_eV": 0.51}}, "ground_state": {"method": "r²SCAN", "program": "our DFT code", "energy_above_hull_meV_per_atom": 27, "magnetic_order": "none"}, "notes_on_the_results": {"notes": ["Aligned by the mean electrostatic potential, HSE06's valence-band top lies 0.58 eV below r²SCAN's, and its conduction-band bottom 0.17 eV above r²SCAN's, whose gap is 3.21 eV with the supercell's settings. Unless it is said below, a deep level stays put while those edges move, so its depth changes by that edge's shift.", "The formation energies and levels are from single points in our DFT code with r²SCAN, at the same k-point, on the structures that VASP relaxed: the perfect cell's and the defect's at charges of +3, +2, +1, 0 and −1, and also as the trapped hole distorts it. The elements' energies are our DFT code's too, as the chemical potentials are. The structures, the spins, the orbitals that decide which states count and the relaxation that follows a capture are VASP's. So are r²SCAN's own gap and band edges above.", "At the level (0/−1) the hole is localised on a single N (one with 1 Al, 1 Ge and 2 Mg neighbours). Its energy is taken from the orbital that it empties, in the distorted cell with that orbital filled, since r²SCAN would spread it out, and moves with the valence-band top from r²SCAN to HSE06. It isn't known whether the defect can turn positive.", "At a charge of −1, it has 4 N at 1.87 Å, where Ge had 4 N at 1.87 Å. At a charge of 0 the defect has the localised hole. 58% of its orbital is on one N. The N's bond to Ge, of 1.84 Å, lengthens by 0.05 Å, its bond to Al, of 1.87 Å, lengthens by 0.06 Å, and its 2 bonds to Mg, of 2.05 Å, lengthen by between 0.09 and 0.12 Å.", "By these energies the crystal can't form from N₂ at 1000 K and 1 bar (−1.03 eV for N), so the growth that needs the least of that gas is taken, whether or not it is the best.", "Where a closed shell's last filled and first empty orbitals lay close in energy and were at least partly localised, our DFT code relaxed it in r²SCAN both without spin and as a triplet. For the charge of +3, where they lay 0.43 eV apart, the triplet was then relaxed in VASP too, and there it lies 0.14 eV lower than the closed shell, and so takes its place. So the spin at +3 is unsure in r²SCAN. No state with opposed spins and no net moment was sought.", "At a charge of 0 the defect can capture an electron from the conduction-band bottom, which frees 3.12 eV. The atoms then move, by 1.2 amu^½ Å in mass-weighted distance, and give 0.59 eV to phonons, so the emission peaks at 2.53 eV. Of that relaxation, 0.19 eV is the correction for the cell's size, mostly for the ions' polarisation beyond it. The motion and its forces are only those within the cell. By the forces that set off that motion, the phonons' mean energy is 68 meV, and so the Huang–Rhys factor is 8.8. That makes the band 0.47 eV wide at half its height in the cold, and 0.51 eV at 300 K. The two states' parabolas cross 2.7 eV up, which is the classical barrier to capture without light. Any error in HSE06's gap passes into these energies. Stiff modes rule the phonons' mean energy, so the Huang–Rhys factor is a lower bound. In our tests in GaN, this method's emission peaks were 0.15 to 0.9 eV too low.", "This method gives each carrier all of its band edge's move from r²SCAN to HSE06, or none of it, though a carrier may really take a part. Carriers that several atoms near the defect share are given none, which may leave the calculated state too low at a charge of +3 and +2. So the energy at a charge of +3 turns on that, and isn't settled.", "With the Fermi level less than 1.05 eV below the conduction-band bottom its energy is below zero, so it would form until it had pushed the Fermi level back.", "Only the nearest neighbours are listed, so longer bonds may be left out. HSE06 often makes so wide a gap too narrow, by a few tenths of an eV or, in the widest, by over 2 eV, so levels may lie further from one edge or both than is given, and one just inside the true gap may be missed. The edges' error also passes into the formation energies of charged states, and of those with a shallow or localised carrier.", "With two or more holes, this defect may have a lower structure than the search found, since the atoms around it can then bond or move in more ways than were tried. So the values that this is likeliest to change aren't given, and the others are for the structures that were found.", "The remaining notes are on the crystal's structure and ground state.", "The crystal lies 27 meV per atom above another structure of this formula, one from the Materials Project in space group Pna2_1."]}, "run_times": {"this_property": ["Our DFT code, r²SCAN single point (8 atoms, 5×5×5 k-mesh): 5 s on 4 vCPUs (AMD EPYC).", "Our DFT code, HSE06 single point with band energies (8 atoms, 75 k-points, bands at 2 k-points): 18 s on 16 vCPUs (AMD EPYC).", "Our DFT code, r²SCAN single point with band energies (8 atoms, 6×6×6 k-mesh, bands at 4 k-points): 6 s on 4 vCPUs (AMD EPYC).", "Our DFT code, r²SCAN DFPT Γ-point phonons, permittivity and Born charges with their ground state (8 atoms, 5×5×5 k-mesh, further k-points of its own for the field's response): 35 s on 4 vCPUs (AMD EPYC).", "pydefect, finite-size charge corrections, 23 runs: 2 to 4 s each on 4 vCPUs, summing to 57 s.", "Our DFT code, r²SCAN relaxation of a supercell's atoms, to compare its spins, 2 runs (80 atoms, 1 k-point, 4 steps): 83 s and 3.2 min (spin-polarised) on 4 vCPUs (Intel Xeon).", "Our DFT code, r²SCAN single point, 7 runs (80 atoms, 1 k-point): from 26 s (charged cell) to 1.9 min (spin-polarised, charged cell) on 4 vCPUs (Intel Xeon), summing to 6.2 min.", "Our DFT code, r²SCAN single point with band energies (8 atoms, 6×6×6 k-mesh, bands at 20 k-points): 11 s on 4 vCPUs (Intel Xeon).", "Its runs, timed or not, include those on the perfect crystal, and any on an element, but not those behind its hull of competing phases."]}}